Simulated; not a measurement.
{"formula": "Ca3TeO6", "space_group": "P2_1/c", "property": "Seebeck coefficient against doping and temperature", "of": {"carriers": "electrons"}, "method": {"name": "Boltzmann equation at a constant relaxation time, on r²SCAN's bands with spin–orbit coupling", "program": "The DFT code and BoltzTraP2 26.3.1", "known_error": "In our only tests with gaps over 1 eV in r²SCAN, on three oxides and TiCoSb, whose gaps reach 2.2 eV, it fell short of all 14 measured coefficients, typically by a third. Our checks add no k-points between the lines that a note describes, so a value can occasionally be off by several times what they show, above all where many bands cross near an edge, as in a supercell."}, "notes": ["Each mass is that of one parabolic band with as many electrons and the same conductivity or Seebeck coefficient.", "The values without an axis are for grains of all orientations side by side. In so low a symmetry the axes are the conductivity's principal ones, which are found anew at each doping and temperature.", "While one sign of carrier conducts, the coefficient depends on how the relaxation time changes with energy, and not on its length. The second set of values has scattering in proportion to the density of states, which in doped crystals missed measurements by more, nearly always falling short, and sometimes had the wrong sign.", "Doping only moves the Fermi level in the static crystal's bands, which is crude at 10²¹ per cm³. Phonon drag and polarons are left out, and whether the crystal can be so doped or so heated isn't calculated.", "The remaining notes are on the crystal's structure and ground state.", "The gap in r²SCAN is typically 20 to 30% too narrow, by our tests."], "caution": "Some of these results are doubtful; see the notes after them.", "values": {"net_doping_per_cm3": [1e+18, 1e+19, 1e+20, 1e+21], "seebeck_coefficient_microvolt_per_K": {"300 K": [-430, -239, -102, -45], "600 K": [-557, -362, -193, -90], "900 K": [-646, -449, -265, -125]}, "seebeck_coefficient_with_scattering_by_density_of_states_microvolt_per_K": {"300 K": [-372, -181, -24, 4], "600 K": [-462, -266, -89, -2], "900 K": [-531, -334, -148, -20]}, "seebeck_coefficient_by_axis_microvolt_per_K": {"best conducting": {"300 K": [-431, -241, -107, -45], "600 K": [-563, -368, -199, -89], "900 K": [-650, -454, -268, -124]}, "second": {"300 K": [-428, -238, -96, -43], "600 K": [-550, -355, -186, -90], "900 K": [-642, -445, -265, -127]}, "third": {"300 K": [-429, -238, -104, -47], "600 K": [-558, -363, -194, -92], "900 K": [-646, -448, -260, -125]}}, "conductivity_over_relaxation_time_1e18_per_ohm_m_s": {"300 K": [0.046, 0.45, 4.0, 25], "600 K": [0.038, 0.38, 3.4, 23], "900 K": [0.03, 0.3, 2.8, 20]}, "conductivity_over_relaxation_time_by_axis_1e18_per_ohm_m_s": {"best conducting": {"300 K": [0.05, 0.49, 4.4, 30], "600 K": [0.043, 0.42, 3.9, 28], "900 K": [0.034, 0.34, 3.2, 24]}, "second": {"300 K": [0.046, 0.45, 3.9, 23], "600 K": [0.037, 0.36, 3.2, 21], "900 K": [0.028, 0.28, 2.6, 19]}, "third": {"300 K": [0.042, 0.42, 3.6, 22], "600 K": [0.035, 0.35, 3.2, 20], "900 K": [0.028, 0.28, 2.6, 18]}}, "fermi_level_above_the_conduction_band_bottom_eV": {"300 K": [-0.06, 0.0, 0.11, 0.31], "600 K": [-0.19, -0.07, 0.07, 0.29], "900 K": [-0.36, -0.18, 0.01, 0.25]}, "conductivity_mass_in_electron_masses": {"300 K": [0.61, 0.62, 0.71, 1.1], "600 K": [0.74, 0.75, 0.82, 1.2], "900 K": [0.94, 0.94, 1.0, 1.4]}, "seebeck_mass_in_electron_masses": {"300 K": [0.61, 0.62, 0.8, 1.5], "600 K": [0.82, 0.84, 0.98, 1.6], "900 K": [1.1, 1.1, 1.2, 1.6]}, "highest_power_factor_over_relaxation_time_1e10_W_per_m_K2_s": {"300 K": 5.1, "600 K": 19, "900 K": 32}, "doping_at_that_power_factor_per_cm3": {"300 K": 3e+20, "600 K": 1e+21, "900 K": 9e+20}, "seebeck_coefficient_at_that_power_factor_microvolt_per_K": {"300 K": -69, "600 K": -90, "900 K": -131}, "with_a_coefficient_of_at_least_100_microvolt_per_K": {"highest_power_factor_over_relaxation_time_1e10_W_per_m_K2_s": {"300 K": 4.2, "600 K": 18}, "doping_at_that_power_factor_per_cm3": {"300 K": 1e+20, "600 K": 7e+20}, "seebeck_coefficient_at_that_power_factor_microvolt_per_K": {"300 K": -101, "600 K": -100}}, "gap_of_these_bands_eV": 4.35}, "structure": {"cell": {"a": 5.566, "b": 5.812, "c": 9.742, "beta": 124.55}, "sites": [["Ca", "2a", 0, 0, 0], ["Ca", "4e", 0.2288, 0.0549, 0.745], ["Te", "2d", 0.5, 0, 0.5], ["O", "4e", 0.1689, 0.1784, 0.4505], ["O", "4e", 0.26, 0.7258, 0.43], ["O", "4e", 0.3885, 0.0542, 0.2752]], "relaxed_in": "r²SCAN", "starting_structure": "a calculated one from the Materials Project"}, "ground_state": {"method": "r²SCAN", "program": "dft", "energy_above_hull_meV_per_atom": 0, "magnetic_order": "none"}, "notes_on_the_results": {"notes": ["The bands have a gap of 4.35 eV, against a gap of 4.35 eV without spin–orbit coupling.", "Within 0.3 eV of their bottom, the conduction bands have minima at Γ (one valley) and at Γ (one valley, 0.13 eV higher).", "The sums count the calculated bands' states within 1.2 eV of the band edges, with BoltzTraP2's limit on the Fermi function's argument (fd._FD_XMAX) set to 60. For the second set, our script finds the mean squared velocity at each energy in bins of 0.005 meV, on up to eight randomly shifted k-meshes.", "BoltzTraP2 interpolated the bands from 660 k-points that symmetry leaves distinct, and misses further points near the edges by about 1 meV. The crystal's lattice planes lie up to 8.0 Å apart, so each k-point near a band edge was put on a line of 12 across the zone, at right angles to those planes. As a check, the sums were repeated with lines of half as many, and with a Fourier series that is smoother from one line to the next, each time with other random shifts. That changes the given tables of Seebeck coefficients and conductivities by 2% or less, with a coefficient's size taken as at least 86 μV/K and at most 500.", "The highest power factor is sought among the dopings of 10¹⁷ to 10²¹ per cm³ that give the coefficient the carriers' own sign, and leave the Fermi level within 0.5 eV of the gap. At 600 K it is still rising at one of those limits. At 300 and 600 K its coefficient is under 100 μV/K in size, so the carriers' own conduction of heat would leave a poor thermoelectric."]}, "run_times": {"this_property": ["r²SCAN+SOC single point with band energies, 5 runs (20 atoms, 36 k-points): from 22 s (bands at 29 k-points) to 2.6 min (bands at 241 k-points) on 16 vCPUs, summing to 6.1 min.", "BoltzTraP2, band interpolation and Boltzmann transport, 3 runs (20 atoms, 17 bands): from 29 s to 33 s (both of those: 660 irreducible k-points) on 4 vCPUs (AMD EPYC), summing to 92 s.", "BoltzTraP2, band interpolation and search for valleys (20 atoms, 17 bands, 184 irreducible k-points): 3 s on 4 vCPUs (AMD EPYC).", "Together these used 1.7 vCPU-hours."]}}